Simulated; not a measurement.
{"kind": "a ferroelectric domain wall in a random alloy", "material": "Hf₀.₉₁₁Si₀.₀₈₉O₂", "phase": "the polar orthorhombic phase (Pca2₁), with its long axis a, its polar and spacer layers of oxygen stacked along b, and its polar axis c. Its non-polar parent is taken as the cubic fluorite", "condition": "on its own relaxed lattice", "wall": "180° wall on (010), with the tetragonal pattern reversed and the polar layers in register, which is locally Pbca", "domains": "B is A under the operation (a,b,−c) about a cation's site of the cubic fluorite. The tetragonal pattern is the oxygen columns' alternating shift along a.", "route": "As the wall moves, the threefold oxygens pass through the cations' plane, into the next tetrahedron along c. A layer that is half switched shears towards the monoclinic phase, and isn't counted as a form of this wall.", "method": "Plane-wave PAW DFT at 0 K, with no applied field and no zero-point energy, in the DFT code, whose builds are named with the runs below. The main method is r²SCAN+rVV10, on whose forces the structures were relaxed. The periodic cell has 168 sites and two walls, and is 35 Å long. It holds one random arrangement (number 1), with the guests spread evenly over the planes, and its lattice is the single domain's, relaxed in the host's shape. The wall's energy is the mean of four walls, from two cells in which the domains have changed places, so that the alloy's local preference for either domain cancels. One wall was then put at four places, 5.0 Å apart, which climbing elastic bands join. The learned potential PET-MAD proposed starts and steps. It relaxed 6 shaken copies of each single domain, 11 of each place of the wall and several starting paths for each band, and DFT tried the lowest. A copy of a single domain in which a row had reversed wasn't counted, though in a rich alloy one can be lower. The values in r²SCAN, PBEsol, LDA and HSE06 are single points on the main method's structures, stretched as each one's lattice of the pure host is, which tend to agree better than separate relaxations would. In a rich alloy the pure host's stretch leaves the other methods under stress. The DFT code's energies are on a shifted 2×2×1 k-mesh, at a cutoff of 540 eV (510 in HSE06). Its search for lower electronic states was on for each of those points, which were closed shells, without spin.", "numerical_checks": "One arrangement in a small cell is only a sample. Along one series of AlScN the wall's energy strayed from a smooth trend by up to about 20%. Barriers hold only for the cell that is named, since in AlN eight lone defects' effects on one changed by 100% of their mean size, on average, in a cell of twice the area.", "series": ["The 180° wall on (010), with the tetragonal pattern reversed and the polar layers in register, which is locally Pbca, moving so that the threefold oxygens pass through the cations' plane, into the next tetrahedron along c, in HfO₂ alloyed with Si, in arrangement 1, changing the share of its Hf that is replaced", "The 180° wall on (010), with the tetragonal pattern reversed and the polar layers in register, which is locally Pbca, moving so that the threefold oxygens pass through the cations' plane, into the next tetrahedron along c, in HfO₂ with about 8% of its Hf replaced, in arrangement 1, changing the guests"], "lab_check": "No measured wall energy, barrier or binding energy was found for HfO₂ or ZrO₂, so these values are unchecked. Of the first twelve 180° walls calculated in Hf₀.₅Zr₀.₅O₂, the main method's lowest is the one that is locally Pbca, which is the one that has been imaged (PMC8814215). That is a weak test, since earlier calculations agree. A preprint's line scans find more La at two of HfO₂'s walls than in the domains (arXiv:2603.15041), and our mark, set beforehand, was that La paired with a vacancy binds by over 0.05 eV at more than half of the walls. It does so at four of the six that were calculated, one of them by only 0.07 eV, and the other two give no binding, since the vacancy hops. That too is weak, as it tests only a sign, and our rule for telling a hop was settled after those runs.", "doubts": ["Some of these results are doubtful; see the notes after them."], "wall_energy_mJ_per_m2": {"r²SCAN+rVV10": 18, "r²SCAN": 33, "PBEsol": 19, "LDA": 4, "HSE06": 40}, "agreement": "The methods agree on the sign of the wall's energy, and span 90% of the largest value.", "frame": "The wall lies in the xy plane, with the domain A above it and B below, and a step moves it upwards, so that B grows. From the non-polar parent, A's cations are shifted against its anions towards +x, and B's towards −x, and at a 90° wall both towards +z as well. A row is a line of atoms along x.", "steps": [{"band": 2, "cations_beside_the_oxygens_that_move": {"Hf": 7, "Si": 1}, "barrier_upwards_and_downwards_eV": {"r²SCAN+rVV10": [1.197, 0.979], "r²SCAN": [1.252, 0.995], "PBEsol": [1.013, 0.801], "LDA": [0.993, 0.801], "HSE06": [1.267, 1.003]}}, {"band": 3, "cations_beside_the_oxygens_that_move": {"Hf": 7, "Si": 1}, "barrier_upwards_and_downwards_eV": {"r²SCAN+rVV10": [1.299, 0.537], "r²SCAN": [1.316, 0.504], "PBEsol": [1.259, 0.625], "LDA": [1.313, 0.723], "HSE06": [1.388, 0.541]}}], "in_r²SCAN+rVV10": {"lattice_Å": {"a": 5.288, "b": 4.998, "c": 5.01}, "shift_between_the_domains_as_a_share_of_the_pure_host's": 1.262, "wall's_area_in_the_cell_Å2": 53.0, "pure_host's_wall_energy_mJ_per_m2": -39, "bonds_and_charges": {"about": "An ion's neighbours are the counter-ions within 1.27 times the mean of its three shortest bonds.", "in_a_single_domain": {"O": {"least_and_most_Bader_charge": [-1.56, -1.3]}, "Hf": {"ions_by_number_of_neighbours": {"6": 12, "7": 38, "8": 1}, "shortest_mean_longest_bond_Å": [1.955, 2.146, 2.544], "least_and_most_Bader_charge": [2.69, 2.77]}, "Si": {"ions_by_number_of_neighbours": {"4": 2, "5": 2, "6": 1}, "shortest_mean_longest_bond_Å": [1.661, 1.745, 1.915], "least_and_most_Bader_charge": [3.3, 3.33]}}, "within_2.9_Å_of_the_walls": {"O": {"least_and_most_Bader_charge": [-1.56, -1.34]}, "Hf": {"ions_by_number_of_neighbours": {"7": 16}, "shortest_mean_longest_bond_Å": [1.986, 2.146, 2.279], "least_and_most_Bader_charge": [2.72, 2.74]}}}, "about_the_shift_between_the_domains": "It's the oxygens' travel on this route, which grows as the polar distortion weakens."}, "gap_on_the_k-mesh,_which_misses_Γ,_in_a_single_domain_and_with_the_walls_eV": {"r²SCAN+rVV10": [4.93, 4.42], "HSE06": [6.07, 5.54]}, "structure_in_r²SCAN+rVV10": {"about": "The atoms within 2.9 Å of the plane where the domains were joined, in Å.", "cell": [[5.01, 5.288, 0.0], [-5.01, 5.288, 0.0], [-0.093, 0.105, 34.967]], "atoms": ["O -0.754 1.870 -2.257", "O -3.166 5.988 -2.070", "O -0.723 4.598 -2.819", "O 1.812 3.467 -2.743", "O -0.684 7.255 -2.121", "O -3.213 0.726 -2.198", "O -5.626 4.591 -2.855", "O -3.190 3.368 -2.886", "Hf -0.018 0.179 -1.160", "Hf 2.510 2.478 -1.130", "Hf 0.010 5.464 -1.170", "Hf -2.515 2.443 -1.203", "O 1.239 1.396 0.246", "O -1.246 6.543 0.209", "O 1.211 3.910 -0.158", "O 3.700 4.043 -0.127", "O 1.267 6.678 0.206", "O -1.251 1.298 0.177", "O -3.811 3.894 -0.252", "O -1.275 3.986 -0.235", "Hf -0.017 2.850 1.193", "Hf -2.569 5.063 1.052", "Hf -0.023 8.129 1.159", "Hf 2.452 5.171 1.209", "O -1.903 6.006 2.714", "O 0.637 4.625 2.155", "O 3.139 3.305 2.295", "O 0.652 7.216 2.789", "O -1.826 0.815 2.810", "O -4.371 4.608 2.151", "O -1.815 3.402 2.152"]}, "notes_on_the_results": {"doubts": ["Even in a single domain, at least one of the 14 polar rows keeps under a sixth of the pure host's shift, so the domains are only partly polar.", "Band 1 has more humps than its images resolve, so a lower form or path may have been missed."]}, "run_times": ["r²SCAN+rVV10 relaxation of the unit cell, with starts or steps proposed by the learned potential PET-MAD, and its Berry phases (12 atoms): 73 s on 8 vCPUs (AMD EPYC).", "r²SCAN+rVV10 relaxations and elastic bands of a clean wall in the DFT code, with starts or steps proposed by the learned potential PET-MAD (84 atoms): 2,595 s on 8 vCPUs (AMD EPYC).", "r²SCAN+rVV10 single points, with a search for lower electronic states (84 atoms): 558 s on 8 vCPUs (AMD EPYC).", "r²SCAN+rVV10 relaxations of the alloy's two single domains, in the DFT code, with starts or steps proposed by the learned potential PET-MAD (168 atoms): 870 s on 8 vCPUs (AMD EPYC).", "r²SCAN+rVV10 relaxations of the alloy with the wall at one place, in the DFT code, with starts or steps proposed by the learned potential PET-MAD, 5 runs (168 atoms): 335 to 570 s each on 8 vCPUs (AMD EPYC).", "r²SCAN+rVV10 elastic bands of one step of the wall, in the DFT code, with starts or steps proposed by the learned potential PET-MAD, 3 runs (168 atoms): 3,258 to 5,285 s each on 16 vCPUs (AMD EPYC, Intel Xeon).", "r²SCAN+rVV10 single points, with a search for lower electronic states (168 atoms): 1,809 s on 16 vCPUs (AMD EPYC).", "r²SCAN relaxation of the unit cell, with starts or steps proposed by the learned potential PET-MAD, and its Berry phases (12 atoms): 61 s on 8 vCPUs (AMD EPYC).", "r²SCAN single points, with a search for lower electronic states (168 atoms): 1,603 s on 16 vCPUs (AMD EPYC).", "PBEsol relaxation of the unit cell, with starts or steps proposed by the learned potential PET-MAD, and its Berry phases (12 atoms): 63 s on 8 vCPUs (AMD EPYC).", "PBEsol single points, with a search for lower electronic states (168 atoms): 552 s on 16 vCPUs (AMD EPYC).", "LDA relaxation of the unit cell, with starts or steps proposed by the learned potential PET-MAD, and its Berry phases (12 atoms): 55 s on 8 vCPUs (AMD EPYC).", "LDA single points, with a search for lower electronic states (168 atoms): 452 s on 16 vCPUs (AMD EPYC).", "HSE06 relaxation of the unit cell, with starts or steps proposed by the learned potential PET-MAD (12 atoms): 63 s on 8 vCPUs (AMD EPYC).", "HSE06 single points, with a search for lower electronic states (168 atoms): 204 s on one H200."]}